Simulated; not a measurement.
{"formula": "Rb4Cu3PuCl12", "space_group": "Fmmm", "property": "electric field gradients and quadrupole couplings", "method": {"name": "r²SCAN+U+rVV10 (U = 3 eV on Cu)", "program": "dft", "known_error": "In our tests on 74 crystals, none a known magnet or with a U, 83 quadrupole couplings lay typically 10% from the measured ones, but small ones can be far off, and in four salts with nearly degenerate d orbitals Fe's Mössbauer splittings were mostly 1.6 to 3 times too large."}, "notes": ["The gradients are for atoms at rest. Vzz is the tensor's principal value of largest size. A coupling is the size of eQVzz/h, for the isotope's tabulated quadrupole moment Q (Stone, IAEA, INDC(NDS)-0833, 2021). A site's number counts its element's sites in the structure's order.", "Spin–orbit coupling is left out, which can move the gradients at and beside Pu. In our tests it moved some heavy elements' by next to nothing, and Bi's in Bi₂Se₃ by over half.", "The gradients are those of the magnetic state, whose order, uneven filling of the orbitals or slight distortion can give a site a gradient or an asymmetry that the structure's symmetry forbids. Where it makes a site's atoms differ, the largest is given. An NQR line leaves out the hyperfine field of that order, which would split it.", "The remaining notes are on the crystal's structure and ground state.", "A partly filled 5f shell has several states in r²SCAN, and a calculation can end in one that is up to 0.1 eV per atom above the lowest, with another gap and another ranking of the magnetic orders. An order of the 5f electrons can distort a crystal far more here than it really does: in our tests it strained a cubic one by 3.5%.", "r²SCAN puts the filled 5f levels of plutonium too high and the empty ones too low, which can close a gap, and then makes its magnetic order unreliable.", "The ground state's two gaps alone don't show whether spin–orbit coupling has inverted the bands.", "r²SCAN+U+rVV10 can choose the wrong magnetic order, or give one to a crystal that really has none."], "caution": "Some of these results are doubtful; see the notes after them.", "structure": {"cell": {"a": 10.274, "b": 13.985, "c": 14.076}, "sites": [["Rb", "8d", 0.25, 0, 0.25], ["Rb", "8e", 0.25, 0.25, 0], ["Cu", "4a", 0, 0, 0], ["Cu", "8c", 0, 0.25, 0.25], ["Pu", "4b", 0, 0, 0.5], ["Cl", "8f", 0.25, 0.25, 0.25], ["Cl", "8g", 0.2499, 0, 0], ["Cl", "16m", 0, 0.12, 0.1191], ["Cl", "16m", 0, 0.1291, 0.3681]], "relaxed_in": "r²SCAN+U+rVV10 (U = 3 eV on Cu)", "starting_structure": "a calculated one from the Alexandria database"}, "values": {"sites": {"Rb1": {"Vzz_1e21_V_per_m2": 2.75, "asymmetry": 0.29, "isotope": "87Rb", "quadrupole_coupling_size_MHz": 8.89, "highest_NQR_line_MHz": 4.51}, "Rb2": {"Vzz_1e21_V_per_m2": 3.02, "asymmetry": 0.09, "isotope": "87Rb", "quadrupole_coupling_size_MHz": 9.75, "highest_NQR_line_MHz": 4.88}, "Cu1": {"Vzz_1e21_V_per_m2": -11.2, "asymmetry": 0.0, "Vzz_axis": "along a (towards a neighbouring Cl)", "isotope": "63Cu", "quadrupole_coupling_size_MHz": 59.4, "highest_NQR_line_MHz": 29.7}, "Cu2": {"Vzz_1e21_V_per_m2": -0.52, "asymmetry": 0.95, "Vzz_axis": "along a (towards a neighbouring Cl)", "isotope": "63Cu", "quadrupole_coupling_size_MHz": 2.77, "highest_NQR_line_MHz": 1.58}, "Pu": {"Vzz_1e21_V_per_m2": null}, "Cl1": {"Vzz_1e21_V_per_m2": 11.5, "asymmetry": 0.01, "isotope": "35Cl", "quadrupole_coupling_size_MHz": 22.7, "highest_NQR_line_MHz": 11.3}, "Cl2": {"Vzz_1e21_V_per_m2": 4.71, "asymmetry": 0.28, "isotope": "35Cl", "quadrupole_coupling_size_MHz": 9.31, "highest_NQR_line_MHz": 4.72}, "Cl3": {"Vzz_1e21_V_per_m2": 14.9, "asymmetry": 0.11, "isotope": "35Cl", "quadrupole_coupling_size_MHz": 29.4, "highest_NQR_line_MHz": 14.7}, "Cl4": {"Vzz_1e21_V_per_m2": 8.49, "asymmetry": 0.01, "isotope": "35Cl", "quadrupole_coupling_size_MHz": 16.8, "highest_NQR_line_MHz": 8.39}}}, "ground_state": {"method": "r²SCAN+U+rVV10", "program": "dft", "energy_above_hull_meV_per_atom": 41, "magnetic_order": "ferrimagnetic"}, "notes_on_the_results": {"notes": ["In 10²¹ V/m², Vzz comes out as +16.8 (asymmetry 0.42) at Pu. That isn't given as a value, since the f shell may be partly filled, and this calculation can't be relied on for which of its orbitals are filled.", "At Cu2, a coarser mesh of k-points changes the gradient by 6%.", "By Löwdin's projections, Cu1's d orbitals hold 9.53 electrons, and dxy + dx²−y² − (dxz + dyz)/2 − dz² is −0.39, with z along the axis of Vzz; Cu2's d orbitals hold 9.78 electrons, and dxy + dx²−y² − (dxz + dyz)/2 − dz² is −0.01, with z along the axis of Vzz. These counts move charge from anions to cations, so they compare only between sites with like neighbours, and to about 0.03 electron. A positive imbalance makes Vzz more positive, but uneven p orbitals, which aren't counted, often outweigh it.", "At Rb1, Rb2, Cl1, Cl2, Cl3 and Cl4, a coarser mesh of k-points may change the gradient by up to a quarter, or by 0.04 × 10²¹ V/m² where it is small.", "Where the asymmetry is near 1, Vzz's sign and axis say little.", "The remaining notes are on the crystal's structure and ground state.", "The crystal's structure is within 0.1 Å of space group I4/mmm.", "The crystal's relaxation began in space group Im-3m with 20 atoms in the primitive cell, and didn't keep that symmetry.", "The ground state's moments on plutonium are the spins alone, without the orbital moments that spin–orbit coupling brings. The real moments on plutonium, and their order, may be quite different, or they may vanish.", "Against the structure on which the magnetic orders were first compared, the lowest one's relaxation strains the crystal by up to 2.7% and shifts atoms by up to 0.11 Å.", "The electrons with a U may settle in several states, and this is the lowest that a search found in this cell.", "The crystal comes out as a metal with its U, which suits insulators: a U favours moments, and an order of charges or orbitals that would open a gap can be missed."]}, "run_times": {"this_property": ["r²SCAN+U+rVV10 single point with electric field gradients, 2 runs (40 atoms, spin-polarised): 4.6 min (63 k-points) and 22 min (108 k-points) on 16 vCPUs (Intel Xeon).", "r²SCAN+U+rVV10 single point (40 atoms, 108 k-points, spin-polarised): 19 min on 16 vCPUs (Intel Xeon).", "Together these used 12 vCPU-hours."]}}